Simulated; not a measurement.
{"formula": "Y3SeBr7", "space_group": "P3m1", "property": "band gap", "method": {"name": "HSE06, without phonons or spin–orbit coupling, but for the values that name the coupling", "program": "dft", "known_error": "In our tests on crystals other than halides to which it gave 4 to 6 eV, HSE06 missed 14 measured band gaps by 0.4 eV on average, nearly always too narrow, and 28 edges of absorption by as much, either way."}, "structure": {"cell": {"a": 8.156, "c": 6.297}, "sites": [["Y", "3d", 0.161, 0.839, 0], ["Se", "1a", 0, 0, 0.2442], ["Br", "1b", "1/3", "2/3", 0.7384], ["Br", "3d", 0.4955, 0.5045, 0.2382], ["Br", "3d", 0.8358, 0.1642, 0.744]], "relaxed_in": "r²SCAN+rVV10", "starting_structure": "a calculated one from the Alexandria database"}, "values": {"band_gap_eV": 4.02, "gap_type": "direct", "valence_top_at": "Γ", "conduction_bottom_at": "Γ", "least_direct_gap_eV": 4.02, "band_gap_with_spin_orbit_eV": 3.94}, "ground_state": {"method": "r²SCAN+rVV10", "program": "dft", "energy_above_hull_meV_per_atom": 26, "band_gap_eV": 3.38, "magnetic_order": "none"}, "notes_on_the_results": {"notes": ["The gap with spin–orbit coupling is HSE06's, less the 0.08 eV that the coupling takes from the gap in r²SCAN on this structure."]}, "run_times": {"this_property": ["HSE06 single point with band energies (11 atoms, 18 k-points, bands at 3 k-points): 13 s on 16 vCPUs (AMD EPYC).", "r²SCAN single point, 2 runs (11 atoms): 14 s (36 k-points) and 18 s (150 k-points) on 4 vCPUs (Intel Xeon).", "r²SCAN single point with band energies (11 atoms, 36 k-points, bands at 57 k-points): 6 s on 16 vCPUs (AMD EPYC).", "r²SCAN single point with band energies (11 atoms, 36 k-points, bands at 5 k-points): 12 s on 4 vCPUs (Intel Xeon).", "r²SCAN+SOC single point with band energies (11 atoms, 36 k-points, with a search for the band edges over many further k-points): 29 s on 16 vCPUs (Intel Xeon).", "Together these used 16 vCPU-minutes.", "Of these, the runs added for a study of the band edges with spin–orbit coupling (methods run: r²SCAN, r²SCAN+SOC) used 12 vCPU-minutes.", "A calculation may also rest on runs that weren't added for it."]}}